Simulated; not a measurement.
{"formula": "CsCdP3O9", "space_group": "Pnma", "property": "point defect", "of": {"defect": "F on O's site", "site": ["O", "4c", 0.3553, 0.25, 0.5681]}, "method": {"name": "HSE06 supercell at one k-point, with the atoms held where r²SCAN left them after a search in PBEsol, and corrected for its size", "program": "VASP 6.6.1, with our DFT code for the band gap and the permittivities, and pydefect 0.10.1 for the correction"}, "notes": ["Only the nearest neighbours are listed, so longer bonds may be left out.", "The remaining notes are on the crystal's structure and ground state.", "The gap in r²SCAN is typically 20 to 30% too narrow, by our tests."], "caution": "Some of these results are doubtful; see the notes after them.", "values": {"host_band_gap_eV": 6.42, "stable_charges": [1, -1], "transition_levels": [{"charges": "+1/-1", "above_valence_band_eV": 4.26, "below_conduction_band_eV": 2.16}]}, "structure": {"cell": {"a": 9.622, "b": 7.533, "c": 12.69}, "sites": [["Cs", "4c", 0.1141, 0.25, 0.0838], ["Cd", "4c", 0.4857, 0.25, 0.7212], ["P", "4c", 0.2042, 0.25, 0.5412], ["P", "8d", 0.2479, 0.0517, 0.3506], ["O", "4c", 0.0966, 0.25, 0.6237], ["O", "4c", 0.293, 0.25, 0.3159], ["O", "4c", 0.3553, 0.25, 0.5681], ["O", "8d", 0.121, 0.049, 0.8679], ["O", "8d", 0.1431, 0.5143, 0.2744], ["O", "8d", 0.1735, 0.0852, 0.4624]], "relaxed_in": "r²SCAN", "starting_structure": "a measured one from the Crystallography Open Database"}, "ground_state": {"method": "r²SCAN", "program": "our DFT code", "energy_above_hull_meV_per_atom": 0, "magnetic_order": "none"}, "notes_on_the_results": {"notes": ["Charges from +1 to −1 were calculated, in a supercell of 112 atoms whose images lie 12.2 Å apart. There, at one mean-value k-point, away from Γ, VASP relaxed 13 defect structures with PBEsol, and then, with r²SCAN, the best at each charge that the defect held. A relaxation stops, often at its first step in the second functional, once it is predicted to gain under 4 meV more in the first or 8 meV in the second, and that gain is counted. One that runs out of steps may have up to 50 meV left. The size correction (after Kumagai and Oba) uses a static permittivity of 5.2 to 6.8 by axis. Of three sites it is on the one that is lowest at a charge of +1, by 0.09 and 1.48 eV in PBEsol. Its other charges were started only there, and on another site its levels may differ. Of the six sites that O has, only three were calculated.", "VASP then ran HSE06 on three of the defect's structures and on the perfect cell, with the atoms held. Those are the states that were stable in r²SCAN or might become so, and the hybrid hasn't tested any other charge. The valence-band top is the perfect cell's highest level, moved by r²SCAN's step from its k-point to the true top, and the gap of 6.4 eV is HSE06's by our DFT code.", "As the Fermi level rises through the gap, the defect's charge goes from +1 to −1. (+1/−1) lies 4.26 eV above the valence-band top and 2.16 eV below the conduction-band bottom. It takes more than one electron at once (negative U), and there the charge 0 lies 1.14 eV higher.", "Counting from the valence-band top, the study from r²SCAN's energies, in the same gap, has (+1/−1) at 4.17 eV.", "At a charge of +1, it has 1 P at 1.57 Å, where O had 1 P at 1.49 Å. At a charge of −1, it has 1 Cd at 2.13 Å and 1 Cs at 2.76 Å, where O had 1 P at 1.49 Å and 1 Cd at 2.31 Å (of which 1 P is now 3.39 Å away), and lies 0.4 Å off the site, and one P atom has moved 1.6 Å away from the defect's site.", "HSE06 often makes so wide a gap too narrow, by a few tenths of an eV or, in the widest, by over 2 eV, so levels may lie further from one edge or both than is given, and one just inside the true gap may be missed."], "on_the_method": {"known_error": "Twenty donors' levels were 0.13 eV from measured ones on average, but the eight deeper than 0.1 eV were 0.3 off and the worst 1.2."}}, "run_times": {"this_property": ["Our DFT code, r²SCAN single point (56 atoms, 12 k-points): 29 s on 4 vCPUs (AMD EPYC).", "Our DFT code, HSE06 single point with band energies (56 atoms, 8 k-points, bands at 1 k-point): 3.2 min on 32 vCPUs (AMD EPYC).", "Our DFT code, r²SCAN single point with band energies (56 atoms, 24 k-points, bands at 4 k-points): 18 s on 16 vCPUs (AMD EPYC).", "Our DFT code, r²SCAN DFPT Γ-point phonons, permittivity and Born charges with their ground state (56 atoms, 12 k-points, further k-points of its own for the field's response): 4.2 min on 16 vCPUs (AMD EPYC).", "pydefect, finite-size charge corrections, 14 runs: 2 to 4 s each on 4 vCPUs, summing to 41 s.", "Its runs, timed or not, include those on the perfect crystal, and the semilocal search for the defect's structures."]}}